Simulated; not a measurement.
{"formula": "LaRu2SiC", "space_group": "Cmcm", "property": "relaxed structure and formation energy", "method": {"name": "r²SCAN", "program": "dft", "known_error": "On alloys and other crystals with few anions or none in our tests, it missed measured formation enthalpies by 0.05 eV per atom and volumes by 1.5% on average. Its competing phases and elements may have used one too. Put on one zero, their energies agreed within 0.13 meV per atom in nine of ten, but about one magnetic run in fifty ended in another state."}, "notes": ["A learned potential took the relaxation's first steps, and DFT finished it. No distortion of lower symmetry was looked for, except any that an order of spins or orbitals brings, so the crystal may be unstable against one.", "The hull is built from a list of measured and predicted phases of these elements, in the same method. Most of those were relaxed by a learned potential and then loosely by DFT, which in a few left the potential's cell as it was.", "In our tests the cohesive energies of 22 transition metals missed by 0.4 eV per atom on average, and a compound carries its elements' errors in proportion.", "The states at the Fermi level are averaged over about 0.1 eV.", "Our list of phases has no other structure of this formula, so none was compared."], "values": {"formation_energy_eV_per_atom": -0.606, "energy_above_hull_meV_per_atom": 0, "cohesive_energy_eV_per_atom": 6.37, "band_gap_eV": 0.0, "states_at_fermi_level_per_eV_per_atom": 0.52, "unenhanced_sommerfeld_coefficient_mJ_per_K2_per_mol_of_atoms": 1.23, "density_g_per_cm3": 7.88, "volume_Å3_per_atom": 16.06, "magnetic_order": "none", "dimensions_of_bonding": 3, "is_polar": false, "nearest_neighbours_Å": {"Ru–C": 1.88, "Ru–Si": 2.53, "La–C": 2.76}, "neighbours": {"La": "4 C at 2.76 Å, 3 Si (1 at 3.12 and 2 at 3.17 Å), 10 Ru (4 at 3.24, 4 at 3.43 and 2 at 3.44 Å) and 2 La at 3.78 Å", "Ru": "1 C at 1.88 Å, 3 Si at 2.53 Å, 3 Ru (1 at 2.75 and 2 at 2.89 Å) and 5 La (2 at 3.24, 2 at 3.43 and 1 at 3.44 Å)", "Si": "6 Ru at 2.53 Å and 3 La (1 at 3.12 and 2 at 3.17 Å)", "C": "2 Ru at 1.88 Å (180° apart) and 4 La at 2.76 Å [CRu₂La₄ octahedron, angles 87 to 93°]"}, "lowest_mixture_of_other_formulas": [{"formula": "LaRu2Si2", "space_group": "I4/mmm", "share_of_atoms": 0.5, "formation_energy_eV_per_atom": -0.944, "structure_is_from": "the Materials Project"}, {"formula": "La11Ru12C18", "space_group": "I-43m", "share_of_atoms": 0.373, "formation_energy_eV_per_atom": -0.315, "structure_is_by_analogy": true}, {"formula": "Ru", "share_of_atoms": 0.091}, {"formula": "C", "share_of_atoms": 0.036}], "energy_above_that_mixture_meV_per_atom": -16}, "structure": {"cell": {"a": 4.01, "b": 11.13, "c": 7.195}, "sites": [["La", "4c", 0, 0.4472, 0.25], ["Ru", "8f", 0, 0.1644, 0.0589], ["Si", "4c", 0, 0.7271, 0.25], ["C", "4a", 0, 0, 0]], "relaxed_in": "r²SCAN", "before_relaxation": {"source": "a calculated one from the Alexandria database", "space_group": "Cmcm", "cell": {"a": 4.014, "b": 11.19, "c": 7.24}, "sites": [["La", "4c", 0, 0.448, 0.25], ["Ru", "8f", 0, 0.1647, 0.0586], ["Si", "4c", 0, 0.7277, 0.25], ["C", "4a", 0, 0, 0]]}}, "notes_on_the_results": {"notes": ["Through its 4 C, La shares edges with 4 La, and corners with 4 La (La–C–La 180°). That count leaves out Ru and Si.", "The formation energy is relative to double hcp La, hcp Ru, diamond Si and graphite.", "The relaxed crystal is itself among the listed phases, one built by analogy with a form of PrRu₂SiC.", "No lower state came from starting with parallel or opposed spins."]}, "run_times": {"relaxation_and_ground_state": ["The learned potential PET-MAD, first guess at the structure, which DFT may not use (10 atoms): 12 s on 4 vCPUs (AMD EPYC).", "r²SCAN single point, 9 runs (10 atoms): from 13 s (240 k-points, light settings) to 29 s (240 k-points, spin-polarised, light settings) on 4 vCPUs (AMD EPYC), summing to 3.0 min.", "r²SCAN single point, 3 runs (spin-polarised, light settings): from 11 s (10 atoms, 240 k-points) to 16 s (20 atoms, 150 k-points) on 16 vCPUs (AMD EPYC), summing to 41 s.", "r²SCAN relaxation, 2 runs (10 atoms): 12 s (240 k-points, 6 steps) and 14 s (540 k-points, 5 steps) on 16 vCPUs (AMD EPYC).", "r²SCAN single point with band energies (10 atoms, 300 k-points, bands at 244 k-points): 15 s on 16 vCPUs (AMD EPYC).", "Together these used 35 vCPU-minutes."]}}